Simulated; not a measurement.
{"formula": "CsTl2F3", "space_group": "Pmc2_1", "property": "relaxed structure and formation energy", "method": {"name": "r²SCAN+rVV10", "program": "our DFT code", "known_error": "On layered crystals in our tests, it missed measured formation enthalpies by 0.08 eV per atom and volumes by 1.9% on average; but in 131 F-rich crystals, r²SCAN+rVV10, mostly without a U, made every volume smaller than the measured one, by 6% on average. Its competing phases and elements may have used any of our builds. Put on one zero, their energies agreed within 0.13 meV per atom in nine of ten, but about one magnetic run in fifty ended in another state."}, "notes": ["The values with spin–orbit coupling rest on a further run, with no atom moved. All the others leave it out. In our tests on six compounds, our DFT code and VASP differed by 0.01 eV per atom on average in the coupling's effect on the formation energy.", "The hull is built from a list of measured and predicted phases of these elements, in the same method. Most of those were relaxed by a learned potential and then loosely by DFT, which in a few left the potential's cell as it was.", "Without spin–orbit coupling, which lowers free atoms of Tl, Pb, Bi and Po, the cohesive energy is too high.", "A label such as Tl1 counts that element's sites, in the structure's order.", "The formation energy is relative to bcc Cs, hcp Tl and F₂ molecules.", "Without spin–orbit coupling, the gap in r²SCAN+rVV10 of a halide of Tl or Pb is typically about 10% too narrow.", "With spin–orbit coupling a gap in r²SCAN+rVV10 is usually too narrow, so it needn't be nearer the real one than the gap without."], "caution": "Some of these results are doubtful; see the notes after them.", "structure": {"cell": {"a": 3.666, "b": 10.257, "c": 7.396}, "sites": [["Cs", "2a", 0, 0.0251, 0], ["Tl", "2a", 0, 0.3238, 0.3196], ["Tl", "2b", 0.5, 0.3639, 0.7731], ["F", "2a", 0, 0.3284, -0.0061], ["F", "2b", 0.5, 0.168, 0.2697], ["F", "2b", 0.5, 0.1438, 0.7272]], "relaxed_in": "r²SCAN+rVV10", "before_relaxation": {"source": "a calculated one from the Alexandria database", "space_group": "Pmc2_1", "cell": {"a": 3.8, "b": 11.312, "c": 7.232}, "sites": [["Cs", "2a", 0, 0.0954, 0], ["Tl", "2a", 0, 0.2552, 0.4733], ["Tl", "2b", 0.5, 0.4295, 0.9473], ["F", "2a", 0, 0.3492, 0.1345], ["F", "2b", 0.5, 0.1062, 0.3517], ["F", "2b", 0.5, 0.245, 0.7828]]}}, "values": {"formation_energy_eV_per_atom": -2.198, "energy_above_hull_meV_per_atom": 35, "cohesive_energy_eV_per_atom": 3.56, "band_gap_eV": 2.73, "gap_is_direct": false, "least_direct_gap_eV": 2.8, "density_g_per_cm3": 7.15, "volume_Å3_per_atom": 23.17, "magnetic_order": "none", "formation_energy_with_spin_orbit_eV_per_atom": -2.147, "band_gap_with_spin_orbit_eV": 2.62, "least_direct_gap_with_spin_orbit_eV": 2.7, "dimensions_of_bonding": 2, "is_polar": true, "nearest_neighbours_Å": {"Tl–F": 2.28, "Cs–F": 2.99}, "neighbours": {"Cs": "9 F at 2.99 to 3.19 Å", "Tl1": "3 F (1 at 2.41 and 2 at 2.46 Å) [TlF₃ trigonal pyramid]", "Tl2": "3 F (1 at 2.28 and 2 at 2.48 Å) [TlF₃ trigonal pyramid]", "F1": "3 Tl (1 at 2.41 and 2 at 2.48 Å) and 1 Cs at 3.11 Å", "F2": "2 Tl at 2.46 Å (96° apart) and 4 Cs (2 at 3.08 and 2 at 3.19 Å)", "F3": "1 Tl at 2.28 Å and 4 Cs (2 at 2.99 and 2 at 3.03 Å)"}, "shortest_distances_of_other_pairs_Å": {"Cs–Cs": 3.67, "Tl–Tl": 3.67, "Cs–Tl": 3.82}, "lowest_mixture_of_other_formulas": [{"formula": "TlF", "space_group": "Pbcm", "share_of_atoms": 0.5, "formation_energy_eV_per_atom": -1.889, "structure_is_from": "the Materials Project"}, {"formula": "Cs2TlF3", "space_group": "Cmcm", "share_of_atoms": 0.5, "formation_energy_eV_per_atom": -2.579, "structure_is_from": "Alexandria"}], "energy_above_that_mixture_meV_per_atom": 35}, "notes_on_the_results": {"notes": ["DFT reaches this structure both by itself and after a learned potential has taken the relaxation's first steps. No distortion of lower symmetry was looked for, except any that an order of spins or orbitals brings, so the crystal may be unstable against one.", "The crystal's relaxation moved far from the starting structure.", "Through its 3 F, each Tl shares corners with 4 Tl (Tl–F–Tl 95 to 131°). That count leaves out Cs.", "The strongest bonds, judged by their lengths, form layers, and the shortest contact between those is Tl–Tl at 3.71 Å.", "Another structure of this formula, one from Alexandria in space group Pmc2_1 too but with its atoms arranged differently, lies 7 meV per atom above the crystal.", "No moments survive from a start with parallel spins.", "The band gap is indirect, from a point near k = (0.21, 0, 0) to the zone-boundary point k = (0, 0.5, 0). The least direct gap lies at the zone-boundary point k = (0, 0.5, 0). Here k is in the reciprocal axes of the conventional cell."]}, "run_times": {"relaxation_and_ground_state": ["The learned potential PET-MAD, first guess at the structure, which DFT may not use (12 atoms): 12 s on 4 vCPUs (AMD EPYC).", "Our DFT code, r²SCAN+rVV10 single point, 3 runs (12 atoms): from 12 s (24 k-points) to 35 s (30 k-points, spin-polarised) on 4 vCPUs (Intel Xeon), summing to 61 s.", "Our DFT code, r²SCAN+rVV10 relaxation, 6 runs (12 atoms): from 15 s (24 k-points, 2 steps) to 81 s (36 k-points, 14 steps) on 4 vCPUs (Intel Xeon), summing to 4.0 min.", "Our DFT code, r²SCAN+rVV10 relaxation (12 atoms, 144 k-points, 2 steps): 14 s on 16 vCPUs (Intel Xeon).", "Our DFT code, r²SCAN+rVV10 single point with band energies (12 atoms, 40 k-points, bands at 65 k-points): 11 s on 16 vCPUs (Intel Xeon).", "Our DFT code, r²SCAN+rVV10 single point with band energies, 2 runs (12 atoms, 40 k-points): 17 s (bands at 7 k-points) and 22 s (bands at 19 k-points) on 4 vCPUs (Intel Xeon).", "Our DFT code, r²SCAN+rVV10+SOC single point with band energies, 2 runs (12 atoms, 24 k-points): 14 s (bands at 14 k-points) and 25 s (with a search for the band edges over many further k-points) on 16 vCPUs (Intel Xeon).", "Together these used 40 vCPU-minutes."]}}